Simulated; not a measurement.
{"film": "amorphous In–Zn oxide (In:Zn = 1:3)", "defect": "an added O₂ molecule", "method": "Plane-wave PAW DFT in our DFT code, at the one k-point (¼, ¼, ¼) and at the film's own fixed lattice. r²SCAN found the structures, with the middle of a smooth cutoff at 330 eV in the searches and then at 540 eV. HSE06, DD-PBE0 and HISS are single points at those structures, at 510 eV. DD-PBE0 has 1/ε∞ = 0.252 of exact exchange, by the film's calculated ε∞, and HISS is a double range-separated hybrid. An even number of electrons was relaxed without spin, and then tested for a lower magnetic state in r²SCAN, but not in the hybrids. \"HSE06, relaxed\" is no single point, but has each structure converged again in HSE06. At each charge DFT relaxed starting structures about the site. Where a first round of those gave a form of the wanted sort, with an even number of electrons, a learned potential proposed more. The lowest form of that sort was taken, which needn't be the lowest in the cell. Where hops were searched, it then settled, step by step, into any lower minimum that it reaches with its charge kept, either over less than 0.2 eV or, if that minimum is no hop away, by a way no higher than its lowest hop. The film wasn't annealed about it. The two added O stay bonded: as a molecule at 0, a superoxide at −1 and a peroxide at −2. Unlike other even forms, the molecule was relaxed with spin, as a triplet, and has to keep at least 1.4 of its spin of 2 on its own atoms. Two separate added O may lie lower, and so may the charge −4, as two oxide ions. The first starts lay within about 3.5 Å of the chosen O, and were followed wherever they relaxed to. No dispersion correction was added, which would lower a molecule's energy in the film. Its turning and rattling are treated as harmonic vibrations, which is crude in a wide void. A hop moves the defect by over 1.5 Å, or changes which anions are bonded to each other. It keeps its charge all the way, and in r²SCAN has a barrier back of at least 0.15 eV. Ways on which the charge leaves for a band weren't aimed at, and don't count. A hop may only cross the void that it's in, and leaving that can take several times as much, so the lowest doesn't show how mobile it is. It starts beside its cell's widest void, so the barriers to leaving that are probably higher than those between narrower places. Only the triplet's moves to other voids were aimed at, and at most sites only to those in which the molecule has at least 1.6 of its spin. That shuts out narrow voids, and any where it shares its spin with the film's O. A way counts if it keeps 1.4 at every minimum, though it may have less at a saddle. Splitting, or bonding to the film's O as a singlet, may be easier. A hop's barrier is r²SCAN's highest saddle over the start, with no zero-point energy or correction for images. Where it has several, those within 0.1 eV of that one were tested too, and some lower ones, as where its prefactor is large. Its rate adds the waiting time over any of them that lengthens the wait by a quarter or more in some method. An untested one may still be the slowest. A rate is along that one way, and counts no time in any minimum but the start. A hop's end may fall further. A single hop may be undone, so these aren't the activation energies of diffusion. Rates are from harmonic transition-state theory with quantum modes and no thermal expansion, times Skodje and Truhlar's tunnelling factor for a parabolic barrier. A prefactor is one saddle's rate divided by exp(−barrier/kT), so it includes the zero-point energy, which the barrier leaves out. Every method's rate has r²SCAN's prefactor, in which any other mode within 15 cm⁻¹ of zero counts as 15. A hop is a site's lowest of its sort in r²SCAN, even where the defect would sooner ionise. A site has no value where none of that sort was converged, and may have none where its search suggests a lower one, so those that have one needn't be typical. Nor has it one in a method in which the hop is shallow, with a filled level at its start or a counted saddle over the conduction edge or within 0.3 eV of it. Of a site's hops that end with the same sort of bonds among anions, only the lowest counts, and none does where a lower way was left unjoined. Two sites that lead to one form and hop count once. Each quantity is over the sites that have it in all the methods shown, if there are at least four, and a method that lacks over a fifth of its sites isn't shown. Any groups are by the metals about the defect's anion at the start.", "film's_making": "The film is modelled by 7 cubic, periodic and stoichiometric cells of 153 atoms, with no surface and no hydrogen of their own. A learned potential cooled each from a melt, at 30 K/ps from 1,900 to 700 K, at no pressure. Most compositions were cooled more slowly, but those like this one then tend to crystallise. 3 more of this film's cells were dropped for beginning to crystallise. r²SCAN relaxed the cells to zero pressure, though a cube keeps a shear stress of about 1 GPa, and aged them: it put a vacancy (neutral, and +2) or a proton at each O, or a hydride beside each metal atom, relaxed, undid that and relaxed again, and kept any form that was over 0.04 eV lower with no O–O or metal–metal bond. A wider search can still find lower ones. A sputtered or ALD film isn't made so, and its structure may differ.", "known_errors": {"hops": "At 14 sites of seven such defects in two compositions, r²SCAN's search was repeated with about twice the starts and paths. Two, of F and Cl in an O's place, found lower starts and hadn't ended. Of the others' 14 lowest barriers, eight stayed within 0.05 eV, and six fell, by 3 to 23%, so a lower hop is often missed. Converged again in cells four times as large, in r²SCAN at the lower cutoff, 13 barriers moved by 0.06 eV (root mean square; 4% of their mean), and one of them by about 20%. Another, which moves 26 atoms, didn't converge there. At the same structures, 94 r²SCAN barriers, none of them O₂'s, differed in VASP by 0.05 eV (root mean square; 4% of their mean), and the oxide ion's by 9%. Against the RPA at the same structures, 131 barriers of F, Cl, N₂ and the oxide ion differed by 8% in r²SCAN, 4% in HSE06, 5% in DD-PBE0 and 14% in HISS (root mean squares, over their mean of 1.3 eV). These defects' prefactors weren't tested, and nor was the harmonic approximation."}, "lab_check": {"hops": "We know of no measured barrier or rate that is surely this defect's, so these values are unchecked."}, "density_g/cm³": 6.03, "sites": "7 in 7 cells, each an O that was chosen beside its cell's widest void", "sites_at_which_a_hop_was_found,_by_charge": {"0": 3}}